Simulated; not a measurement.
{"guest": "Ge", "face": "Pd(100)", "about": "Ge in place of Pd, from the face inwards. That bears on whether it gathers at the face of a growing film of Pd, or is buried in it.", "method": "Plane-wave PAW DFT in VASP 6.6.1, with its usual datasets at 450 eV. rev-vdW-DF2 made the structures, from the proposals of the learned potential PET-MAD. RPBE, BEEF-vdW and r²SCAN+rVV10 are single points on those, with all lengths scaled to each one's own lattice. The face is an ideal one, in a small cell with no other defect, and energies are electronic unless they say otherwise. The slab is Pd48, 9.7 Å thick with its lowest 16 atoms held, in a cell of 0.61 nm² by 23.3 Å. Its k-mesh is 3×3 for structures and 5×5 for energies, which are extrapolated from a Gaussian smearing of 0.2 eV, and have a dipole correction. The slab's runs have no spin, and each state was tested for a magnet from one start in rev-vdW-DF2. Against rev-vdW-DF2's, lengths are +1.8% in RPBE, +1.8% in BEEF-vdW, -0.3% in r²SCAN+rVV10. The guest is counted from solid Ge, and the atom that it replaces from solid Pd.", "search": "One Pd atom was replaced in each of 3 of its planes. At each site, PET-MAD relaxed 32 starts up to 1.5 Å off the site, and DFT the lowest one or two that stayed within 2.4 Å of it and left the other atoms on theirs. Any structure in which whole planes of the film had slid was set aside, even if lower, since these values are for the unfaulted film. The guest may be lower between the atoms, on top of the face, or where a neighbour has filled the site, none of which is sought here, and nor is any barrier.", "known_errors": ["Our check against measurements, mostly quoted ones, had only lone atoms in pure metals, with no halogen and only two on a lattice site. It added the interstitials' zero-point energies. For the deepest H's energy against the enthalpy of solution in the bulk, in 14 cases (H), rev-vdW-DF2 was off by a mean 0.11 eV (24% of their mean size), and by 21% in the changes between them, which met our mark. The first figure is 42% in RPBE, 52% in BEEF-vdW and 23% in r²SCAN+rVV10. For the face's state against the deepest, beside the enthalpy of segregation, in 15 cases (C, S, Si and H), rev-vdW-DF2 was off by a mean 0.29 eV (23% of their mean size), and by 56% in the changes between them, which missed our mark. The first figure is 25% in RPBE, 25% in BEEF-vdW and 30% in r²SCAN+rVV10. Those on a lattice site were off by 0.70 eV (50%) and 0.75 eV (79%), against measurements that we had marked beforehand as weak.", "In random samples, the differences between a case's states and tops moved by a mean 0.01 eV (1% of their mean size) and at most 0.10 eV, in 174 cases, with two more k-points each way in rev-vdW-DF2. Lone atoms' formation energies then moved by a mean 0.01 eV (1% of their mean size) and at most 0.14 eV, in 171 cases. The Bader charges' grid wasn't tested.", "Our DFT code, a second code with its own datasets, differed on the energies between states and tops by a mean 0.02 eV (1% of their mean size) and at most 0.14 eV, in 122 cases, and in r²SCAN+rVV10 by a mean 0.02 eV (1% of their mean size) and at most 0.15 eV, in 122 cases. It didn't repeat the formation energies.", "On lattice sites, a larger slab moved those differences in rev-vdW-DF2 by a mean 0.11 eV (13% of their mean size) and at most 0.53 eV, in 18 cases, and the formation energies by a mean 0.09 eV (5% of their mean size) and at most 0.59 eV, in 20 cases.", "Between the atoms, a larger slab moved those differences in rev-vdW-DF2 by a mean 0.08 eV (4% of their mean size) and at most 0.37 eV, in 9 cases, and the formation energies by a mean 0.05 eV (4% of their mean size) and at most 0.20 eV, in 9 cases.", "With three times the starts, on the same potential, 1 of 119 states and 1 of 15 tops were new or over 0.05 eV lower."], "sites": [{"site_under_the_outermost_atoms_Å": 0.0, "the_guest_lies": "in the site", "formation_energy_eV": {"rev-vdW-DF2": -2.05, "RPBE": -1.86, "BEEF-vdW": -1.86, "r²SCAN+rVV10": -2.08, "range": "0.22 eV, 11% of their mean size", "signs": "agree"}, "energy_over_that_at_3.9_Å_eV": {"rev-vdW-DF2": -0.33, "RPBE": -0.22, "BEEF-vdW": -0.22, "r²SCAN+rVV10": -0.29, "range": "0.11 eV, 42% of their mean size", "signs": "agree"}, "in_rev-vdW-DF2": {"move_off_the_site_Å": 0.17, "height_over_the_clean_face's_outermost_atoms_Å": -0.17, "nearest_neighbours_Å": {"Pd": [2.63, 2.63, 2.63, 2.63, 2.67, 2.67, 2.67, 2.67]}, "bader_charge_e": 0.48, "largest_move_of_a_film_atom_Å": 0.11, "it_and_its_neighbours_Å": "Ge 0.00 0.00 -0.17; Pd 1.95 0.00 -1.93; Pd -1.95 0.00 -1.93; Pd 0.00 -1.95 -1.93; Pd 0.00 1.95 -1.93; Pd 1.88 -1.88 0.04; Pd -1.88 -1.88 0.04; Pd 1.88 1.88 0.04; Pd -1.88 1.89 0.04"}}, {"site_under_the_outermost_atoms_Å": 1.9, "the_guest_lies": "in the site", "formation_energy_eV": {"rev-vdW-DF2": -1.76, "RPBE": -1.69, "BEEF-vdW": -1.68, "r²SCAN+rVV10": -1.84, "range": "0.16 eV, 9% of their mean size", "signs": "agree"}, "energy_over_that_at_3.9_Å_eV": {"rev-vdW-DF2": -0.04, "RPBE": -0.05, "BEEF-vdW": -0.04, "r²SCAN+rVV10": -0.04, "range": "0.01 eV, of values near zero", "signs": "agree"}, "in_rev-vdW-DF2": {"move_off_the_site_Å": 0.08, "height_over_the_clean_face's_outermost_atoms_Å": -1.85, "nearest_neighbours_Å": {"Pd": [2.67, 2.67, 2.67, 2.67, 2.73, 2.73, 2.74, 2.74, 2.78, 2.78, 2.79, 2.79]}, "bader_charge_e": 0.61, "largest_move_of_a_film_atom_Å": 0.03, "it_and_its_neighbours_Å": "Ge 0.00 0.00 -1.85; Pd 0.00 -1.93 -0.01; Pd 0.00 1.93 -0.01; Pd -1.93 0.00 -0.01; Pd 1.93 0.00 -0.01; Pd -1.93 -1.93 -1.93; Pd -1.93 1.93 -1.93; Pd 1.94 -1.93 -1.93; Pd 1.94 1.93 -1.93; Pd 0.00 -1.93 -3.86; Pd 0.00 1.93 -3.86; Pd -1.93 0.00 -3.87; Pd 1.93 0.00 -3.87"}}, {"site_under_the_outermost_atoms_Å": 3.9, "the_guest_lies": "in the site", "formation_energy_eV": {"rev-vdW-DF2": -1.72, "RPBE": -1.64, "BEEF-vdW": -1.64, "r²SCAN+rVV10": -1.79, "range": "0.15 eV, 9% of their mean size", "signs": "agree"}, "in_rev-vdW-DF2": {"move_off_the_site_Å": 0.02, "height_over_the_clean_face's_outermost_atoms_Å": -3.86, "nearest_neighbours_Å": {"Pd": [2.72, 2.72, 2.72, 2.72, 2.73, 2.73, 2.73, 2.73, 2.75, 2.76, 2.76, 2.76]}, "bader_charge_e": 0.57, "largest_move_of_a_film_atom_Å": 0.04, "it_and_its_neighbours_Å": "Ge 0.00 0.00 -3.86; Pd 0.00 1.93 -1.95; Pd 0.00 -1.93 -1.95; Pd 1.93 0.00 -1.95; Pd -1.93 0.00 -1.95; Pd -1.93 1.93 -3.89; Pd -1.93 -1.93 -3.89; Pd 1.93 1.93 -3.89; Pd 1.93 -1.93 -3.89; Pd -1.93 0.00 -5.82; Pd 0.00 -1.93 -5.82; Pd 1.93 0.00 -5.82; Pd 0.00 1.93 -5.82"}}], "run_times": ["rev-vdW-DF2 single points on a crystal at several volumes in VASP, 2 runs (1 to 2 atoms): 374 to 756 s each on 16 vCPUs (AMD EPYC).", "RPBE single points on a crystal at several volumes in VASP, 2 runs (1 to 2 atoms): 25 to 40 s each on 16 vCPUs (AMD EPYC).", "BEEF-vdW single points on a crystal at several volumes in VASP, 2 runs (1 to 2 atoms): 225 to 414 s each on 16 vCPUs (AMD EPYC, Intel Xeon).", "r²SCAN+rVV10 single points on a crystal at several volumes in VASP, 2 runs (1 to 2 atoms): 84 to 207 s each on 16 vCPUs (AMD EPYC).", "a search with the learned potential PET-MAD, 4 runs (48 atoms): 53 to 78 s each on 16 vCPUs (AMD EPYC).", "rev-vdW-DF2 relaxation of a slab in VASP, with the learned potential PET-MAD choosing the steps, 5 runs (48 atoms): 475 to 757 s each on 16 vCPUs (AMD EPYC, Intel Xeon).", "rev-vdW-DF2 single point on a slab in VASP, with Bader's charges by critic2, 4 runs (48 atoms): 468 to 993 s each on 16 vCPUs (AMD EPYC).", "RPBE, BEEF-vdW and r²SCAN+rVV10 single points on a slab in VASP, 4 runs (48 atoms): 2,596 to 3,295 s each on 16 vCPUs (AMD EPYC).", "rev-vdW-DF2 test for spin in VASP, 4 runs (48 atoms): 927 to 1,767 s each on 16 vCPUs (AMD EPYC, Intel Xeon)."]}